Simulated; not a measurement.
{"formula": "Cs8O3I2", "space_group": "C2/m", "property": "relaxed structure and formation energy", "method": {"name": "r²SCAN+rVV10", "program": "dft"}, "notes": ["A learned potential took the relaxation's first steps, and DFT finished it. No distortion of lower symmetry was looked for, except any that an order of spins or orbitals brings, so the crystal may be unstable against one.", "The values with spin–orbit coupling rest on a further run, with no atom moved. All the others leave it out.", "The hull is built from a list of measured and predicted phases of these elements, in the same method. Most of those were relaxed by a learned potential and then loosely by DFT, which in a few left the potential's cell as it was.", "A label such as Cs1 counts that element's sites, in the structure's order.", "The formation energy is relative to bcc Cs, O₂ molecules and solid I₂.", "Our list of phases has no other structure of this formula, so none was compared.", "The gap in r²SCAN+rVV10 is typically 20 to 30% too narrow, by our tests."], "structure": {"cell": {"a": 17.945, "b": 8.565, "c": 7.583, "beta": 106.02}, "sites": [["Cs", "4i", 0.0907, 0, 0.3928], ["Cs", "4i", 0.3922, 0, 0.499], ["Cs", "8j", 0.0849, 0.2247, 0.8759], ["O", "2a", 0, 0, 0], ["O", "4h", 0, 0.2597, 0.5], ["I", "4i", 0.2653, 0, 0.8296]], "relaxed_in": "r²SCAN+rVV10", "before_relaxation": {"source": "a calculated one from the Alexandria database", "space_group": "C2/m", "cell": {"a": 18.302, "b": 9.157, "c": 7.637, "beta": 106.86}, "sites": [["Cs", "4i", 0.0891, 0, 0.3898], ["Cs", "4i", 0.3967, 0, 0.5051], ["Cs", "8j", 0.088, 0.2158, 0.8748], ["O", "2a", 0, 0, 0], ["O", "4h", 0, 0.262, 0.5], ["I", "4i", 0.2708, 0, 0.8358]]}}, "values": {"formation_energy_eV_per_atom": -1.351, "energy_above_hull_meV_per_atom": 82, "cohesive_energy_eV_per_atom": 2.71, "band_gap_eV": 1.28, "gap_is_direct": false, "least_direct_gap_eV": 1.32, "density_g_per_cm3": 4.05, "volume_Å3_per_atom": 43.09, "magnetic_order": "none", "formation_energy_with_spin_orbit_eV_per_atom": -1.349, "band_gap_with_spin_orbit_eV": 1.28, "least_direct_gap_with_spin_orbit_eV": 1.32, "dimensions_of_bonding": 3, "is_polar": false, "nearest_neighbours_Å": {"Cs–O": 2.77, "Cs–I": 3.8}, "neighbours": {"Cs1": "3 O (1 at 2.97 and 2 at 3.00 Å), 2 Cs at 3.77 Å and 1 I at 3.88 Å [CsO₃I, with angles of 95, 96, 98 and 161°]", "Cs2": "2 O at 2.82 Å (94° apart), 3 Cs (2 at 3.80 and 1 at 3.87 Å) and 1 I at 3.82 Å", "Cs3": "2 O at 2.77 and 2.85 Å (103° apart), 3 Cs (1 at 3.77, 1 at 3.80 and 1 at 3.85 Å) and 2 I at 3.80 and 3.86 Å [CsO₂I₂, with angles of 84 to 128°]", "O1": "6 Cs (4 at 2.77 and 2 at 2.97 Å)", "O2": "6 Cs (2 at 2.82, 2 at 2.85 and 2 at 3.00 Å)", "I": "6 Cs at 3.80 to 3.88 Å"}, "lowest_mixture_of_other_formulas": [{"formula": "Cs3OI", "space_group": "P6_3/mmc", "share_of_atoms": 0.769, "formation_energy_eV_per_atom": -1.504, "structure_is_from": "the Materials Project"}, {"formula": "Cs2O", "space_group": "R-3m", "share_of_atoms": 0.231, "formation_energy_eV_per_atom": -1.195, "structure_is_from": "the Materials Project"}], "energy_above_that_mixture_meV_per_atom": 82}, "notes_on_the_results": {"notes": ["The relaxed crystal is itself among the listed phases, one from Alexandria.", "No moments survive from a start with parallel spins.", "The band gap is indirect, from the zone-boundary point k = (0.5, 0.5, 0) to Γ. The least direct gap lies at Γ. Here k is in the reciprocal axes of the conventional cell."], "on_the_method": {"known_error": "On compounds with a large volume per atom in our tests, it missed measured formation enthalpies by 0.06 eV per atom and volumes by 1.7% on average. Its competing phases and elements may have used any of our builds. Put on one zero, their energies agreed within 0.13 meV per atom in nine of ten, but about one magnetic run in fifty ended in another state."}}, "run_times": {"relaxation_and_ground_state": ["The learned potential PET-MAD, first guess at the structure, which DFT may not use (13 atoms): 10 s on 4 vCPUs (Intel Xeon).", "r²SCAN+rVV10 single point (13 atoms, 24 k-points, spin-polarised): 5 s on 16 vCPUs (AMD EPYC).", "r²SCAN+rVV10 single point (13 atoms, 15 k-points): 11 s on 4 vCPUs (Intel Xeon).", "r²SCAN+rVV10 relaxation, 2 runs (13 atoms): 9 s (24 k-points, 7 steps) and 21 s (75 k-points, 2 steps) on 16 vCPUs.", "r²SCAN+rVV10 single point with band energies, 2 runs (13 atoms, 24 k-points): 5 s (bands at 13 k-points) and 7 s (bands at 49 k-points) on 16 vCPUs (AMD EPYC).", "r²SCAN+rVV10+SOC single point with band energies (13 atoms, 15 k-points, bands at 12 k-points): 29 s on 16 vCPUs (Intel Xeon).", "Together these used 22 vCPU-minutes."]}}